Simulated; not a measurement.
{"material": "amorphous La₂O₃", "defect": "Ga in place of La", "method": "These results are calculated by density functional theory, in the hybrid HSE06 unless a key names another functional. The film is modelled by 6 periodic cells, with no surface, which were chosen from 9 for a low energy and a wide gap. First the learned potential PET-MAD-S 1.6 quenched them from the melt at about 400 K/ps, with springs to keep hot anions from pairing. r²SCAN then aged each by keeping whichever of over 100 local disturbances lowered it, and r²SCAN+rVV10 relaxed it to zero stress. Plain r²SCAN then relaxed its atoms once more. Each site is a random La atom of a cell. The film only relaxes about the defect, and isn't melted or annealed with it, so an impurity that was there during growth may be bonded otherwise. Our plane-wave PAW DFT code relaxed each charge at fixed volume and spin, first in r²SCAN (500 eV) from distorted starts and from the neighbouring charges' structures, and then in HSE06 (450 eV) from the best of those, at Γ. Spin–orbit coupling and zero-point motion are left out. Charged cells have Kumagai and Oba's correction, and vertical levels that of Gake et al., both in our own code, with the film's dielectric constants from perturbation theory in r²SCAN, at Γ in one to three of its cells.", "known_error": "In our tests, mostly on vacancies, H and main-group guests in oxides and nitrides, a site's thermodynamic level in HSE06 moved by 0.05 eV in VASP at the same structures (root mean square), by 0.2 in a cell four times as large, and by 0.2 with 60% more starts, which moved a mean of six sites by 0.1. Most hardly moved, and a few by 1 eV or more. Those starts moved HSE06's vertical levels by 0.4 eV, and formation energies in both HSE06 and r²SCAN by 0.2, apart from two sites in Si₃N₄. Where we compared them, HSE06's gaps of such cells lay from about 1.5 eV under measured ones (SiO₂ and AlN) to about 1 over (Nb₂O₅), so whether a level near an edge is in a real film's gap isn't settled.", "check_against_measurements": "In HSE06, eleven vertical levels in amorphous oxides were 0.9 eV from measured absorption, photoemission and detrapping energies (root mean square), which misses our bar of 0.6, though an absorption also has the attraction that these leave out. The error in a change was 1.2 eV, against 2.1 for predicting none. HSE06's thermodynamic levels in two silicate glasses failed against redox potentials in melts: under 80% of pairs were in order, and changes were worse than predicting none. A melt compensates each charge and these cells don't, and the errors follow the defect's charge, by about 1 eV for each unit.", "definitions": "A level is the Fermi level at which two relaxed charges are equal in energy, whatever barrier lies between them. A vertical level keeps the atoms of its first charge, and has no attraction between electron and hole. Each method's edges are its own highest filled and lowest empty levels of the same cell with nothing added. They can be tail states, and they and the film's own traps can lie on the miscoordinated atoms that a fast quench leaves. U is the level at which a charge gains an electron less that at which it loses one. It is given only at sites where every carrier is on or beside the defect, and the spin on the Ga changes in both steps with no bond between anions made or broken, so its mean needn't be the difference of the mean levels. A carrier counts as spread if under about half of it lies in a sphere of 15 atoms' volume. So small a cell can't hold a shallow, hydrogen-like state. A state with no unpaired electron is spin-restricted. Each method has its own state of each charge, which is the lowest that it found, except that one with a spread carrier has to be 0.7 eV lower to count, and one with a carrier trapped elsewhere 0.5 eV. Charges that weren't tried can be lower, as the film itself can trap further carriers. A bond is any contact within 0.45 Å of the covalent radii's sum that no third atom bridges at over 80°. Formation energies have the Fermi level at the method's own valence edge, and exchange atoms with α-Ga and double hcp La. They leave out what the glass itself gained, where undoing the defect shows a gain. If the Ga held all the change, its formal valence would be the charge plus 3. An atom's spin or share is that in its Voronoi cell.", "charges_tried": ["+1", "0", "−1", "−2"], "site": "6 of 6", "place_angstrom": [5.13, 8.79, 6.54], "bonds_of_the_La_that_was_there_in_r2scan": "O at 2.33, O at 2.35, O at 2.39, O at 2.44, O at 2.63, O at 3.10 Å", "the_host_cells_atoms_by_number_of_bonds_in_r2scan": {"La": {"5": 3, "6": 23, "7": 14, "8": 2}, "O": {"3": 3, "4": 44, "5": 16}}, "structure_before_relaxing_made_from_the_r2scan_host": {"lattice_angstrom": [[11.763, 0.133, 0.508], [0.148, 12.619, -0.641], [0.507, -0.644, 12.442]], "positions_angstrom": {"La1": [4.9, 6.65, 0.11], "La2": [3.25, 6.05, 3.95], "La3": [11.26, 0.66, 9.32], "La4": [10.27, 8.8, 2.62], "La5": [2.39, 3.33, 6.77], "La6": [8.41, 4.09, 10.87], "La7": [2.24, -0.14, 11.68], "La8": [8.56, 5.63, 2.0], "La9": [11.44, 1.19, 5.77], "La10": [11.15, 10.33, 11.17], "La11": [7.39, 9.09, 0.15], "La12": [10.57, 4.49, 8.13], "La13": [5.77, 4.69, 7.75], "La14": [5.37, 11.52, 13.13], "La15": [9.02, 0.75, 11.76], "La16": [5.88, 3.0, 1.33], "La17": [10.83, 2.67, 1.48], "La18": [8.22, 11.24, 5.18], "La19": [4.63, 0.29, 8.05], "La20": [3.09, 0.0, 4.68], "La21": [10.42, 10.08, 7.62], "La22": [5.29, 2.91, 4.64], "La23": [7.67, 7.21, 9.2], "La24": [2.41, 2.78, 2.23], "La25": [2.46, 9.59, 0.31], "La26": [1.73, 9.49, 4.25], "La27": [8.2, 12.56, 1.99], "La28": [4.46, 2.84, 10.71], "La29": [0.79, 7.15, 7.1], "La30": [11.17, 6.83, 11.3], "La31": [8.42, 7.64, 5.76], "La32": [1.03, 3.37, 10.28], "La33": [7.15, 10.84, 9.11], "La34": [8.69, 2.94, 4.54], "La35": [11.38, 5.59, 4.7], "La36": [3.19, 6.36, 9.71], "La37": [1.31, 6.09, 0.81], "La38": [11.7, 11.97, 2.15], "La39": [7.97, 1.79, 7.76], "La40": [2.54, 10.24, 7.99], "La41": [5.28, 9.07, 2.79], "O42": [1.47, 4.91, 2.9], "O43": [10.33, 1.34, 3.71], "O44": [7.55, 0.8, 4.77], "O45": [3.27, 7.17, 1.8], "O46": [4.41, 1.22, 3.04], "O47": [1.11, 7.24, 4.57], "O48": [9.79, 9.48, 5.41], "O49": [9.73, 9.42, 0.28], "O50": [0.74, 4.85, 6.16], "O51": [6.69, 0.79, 0.65], "O52": [1.86, 7.25, 11.5], "O53": [3.02, 7.94, 7.86], "O54": [6.02, 2.31, 9.01], "O55": [9.95, 2.95, 6.5], "O56": [3.56, 10.74, 2.41], "O57": [0.97, 1.09, 1.41], "O58": [6.95, 3.37, 6.25], "O59": [11.13, 8.57, 9.47], "O60": [6.77, 7.31, 1.73], "O61": [8.06, 9.31, 7.71], "O62": [3.36, 11.28, 6.01], "O63": [6.32, 3.8, 12.03], "O64": [1.75, 2.03, 4.67], "O65": [10.68, 6.77, 1.2], "O66": [4.11, 1.57, 6.24], "O67": [8.5, 3.43, 0.53], "O68": [10.13, 4.22, 3.13], "O69": [8.18, 4.81, 8.68], "O70": [12.67, 11.51, 9.62], "O71": [6.72, 9.39, 4.86], "O72": [3.74, 2.07, 0.28], "O73": [3.93, 10.87, 11.56], "O74": [0.88, 9.51, 6.49], "O75": [3.46, 4.86, 11.63], "O76": [0.66, 9.4, 2.09], "O77": [10.22, 12.44, 6.68], "O78": [3.91, 8.33, 4.59], "O79": [7.13, 3.88, 3.13], "O80": [4.99, 10.53, 8.24], "O81": [4.28, 4.15, 2.76], "O82": [9.38, 6.87, 3.82], "O83": [7.45, 9.13, 10.51], "O84": [1.0, 11.84, 3.81], "O85": [10.2, 6.61, 6.96], "O86": [9.74, 0.25, 0.97], "O87": [6.65, 10.83, 1.75], "O88": [8.63, 6.46, 11.32], "O89": [9.62, 11.54, 9.63], "O90": [4.85, 8.98, 0.29], "O91": [0.86, 3.81, 0.19], "O92": [3.5, 4.12, 8.79], "O93": [6.42, 6.92, 7.04], "O94": [0.72, 11.12, -0.45], "O95": [9.54, 11.03, 2.99], "O96": [9.22, 2.01, 9.71], "O97": [11.63, 1.48, 11.48], "O98": [3.16, 1.04, 9.76], "O99": [0.98, 5.73, 9.03], "O100": [10.74, 4.51, 10.67], "O101": [6.94, -0.33, 7.74], "O102": [5.66, 6.17, 9.94], "O103": [4.16, 4.63, 5.79], "O104": [12.28, 2.61, 8.56], "Ga105": [5.13, 8.79, 6.54]}}, "gap_in_hse06_ev": 4.62, "gap_in_r2scan_ev": 3.64, "levels": [{"charges": "+1/0", "above_valence_edge_in_hse06_ev": 0.96, "below_conduction_edge_in_hse06_ev": 3.67, "above_valence_edge_in_r2scan_ev": 0.39, "notes_on_hse06": ["Here a carrier lies mainly on the film's atoms beyond the defect's first neighbours at charge +1, in a trap that the film has anyway or that the defect made."]}, {"charges": "0/−1", "above_valence_edge_in_hse06_ev": 4.12, "below_conduction_edge_in_hse06_ev": 0.5, "above_valence_edge_in_r2scan_ev": 3.37}, {"charges": "−1/−2", "above_valence_edge_in_hse06_ev": 2.97, "below_conduction_edge_in_hse06_ev": 1.65, "above_valence_edge_in_r2scan_ev": 2.09}, {"charges": "0/−2", "above_valence_edge_in_hse06_ev": 3.55, "below_conduction_edge_in_hse06_ev": 1.08, "above_valence_edge_in_r2scan_ev": 2.73}], "vertical_levels": [{"from_charge": "−1", "to_charge": "0", "above_valence_edge_in_hse06_ev": 1.69, "below_conduction_edge_in_hse06_ev": 2.93}, {"from_charge": "−1", "to_charge": "−2", "above_valence_edge_in_hse06_ev": 4.27, "below_conduction_edge_in_hse06_ev": 0.35}, {"from_charge": "−2", "to_charge": "−1", "above_valence_edge_in_hse06_ev": 1.5, "below_conduction_edge_in_hse06_ev": 3.12}], "u_by_charge_in_hse06_ev": {"−1": -1.15}, "states_in_hse06": [{"charge": "+1", "unpaired_electrons": 1, "carriers": "some trapped elsewhere in the film", "lowest_of_the_charges_tried_at_fermi_levels": "below 0.96 eV", "formation_energy_in_r2scan_ev": 3.46, "correction_included_in_hse06_ev": -0.07, "bonds_of_the_added_Ga": "O at 1.86, O at 1.87, O at 1.87, O at 1.95 Å", "atoms_with_most_spin": [{"atom": "O102", "spin": 0.7, "from_the_added_atom_angstrom": 4.2, "bonds": "La at 2.42, La at 2.45, La at 2.59, La at 3.05 Å"}, {"atom": "O92", "spin": 0.28, "from_the_added_atom_angstrom": 3.7, "bonds": "La at 2.41, La at 2.42, La at 2.45, La at 2.49 Å"}], "other_minima": [{"uncorrected_energy_over_this_in_hse06_ev": 0.23, "unpaired_electrons": 1}], "unpaired_electrons_tried_in_either_method": [1], "starts": {"HSE06": 3, "r²SCAN": 15}, "largest_force_ev_per_angstrom": 0.008, "relaxed_positions_of_atoms_that_moved_over_0.15_angstrom": {"La1": [4.47, 6.15, 0.9], "La2": [2.66, 6.09, 4.08], "La3": [11.64, 0.59, 9.29], "La4": [10.32, 8.78, 3.04], "La5": [2.43, 3.73, 7.07], "La7": [2.34, -0.25, 11.56], "La8": [8.27, 5.68, 2.2], "La9": [11.61, 1.44, 5.77], "La10": [11.19, 10.25, 11.0], "La11": [6.6, 8.72, -0.33], "La12": [10.58, 4.27, 8.23], "La13": [6.1, 4.54, 7.81], "La14": [5.28, 11.65, 13.3], "La15": [9.12, 0.69, 11.55], "La16": [6.1, 2.67, 1.35], "La18": [8.29, 11.55, 4.79], "La19": [4.64, 0.59, 8.15], "La20": [3.14, 0.22, 4.82], "La21": [10.54, 10.28, 7.23], "La22": [5.1, 3.31, 4.65], "La23": [8.61, 7.28, 8.91], "La25": [2.33, 9.48, 0.23], "La26": [1.7, 9.56, 3.98], "La27": [8.23, 11.67, 1.25], "La28": [4.64, 2.9, 10.86], "La29": [0.69, 7.08, 7.39], "La30": [10.85, 6.85, 11.6], "La31": [7.88, 8.07, 5.64], "La32": [1.06, 3.4, 10.44], "La33": [7.04, 10.69, 8.86], "La34": [8.55, 2.61, 4.36], "La35": [10.96, 5.57, 4.83], "La36": [3.39, 6.29, 10.09], "La37": [0.84, 6.22, 1.07], "La39": [8.16, 1.65, 7.81], "La40": [2.92, 10.1, 7.66], "La41": [5.2, 9.09, 3.05], "O42": [1.12, 4.76, 2.85], "O43": [10.57, 1.46, 3.71], "O44": [7.54, 0.48, 3.84], "O45": [3.03, 7.58, 2.21], "O46": [4.4, 1.54, 3.16], "O47": [0.35, 7.38, 3.63], "O48": [9.72, 9.6, 5.23], "O49": [9.13, 9.72, -0.07], "O50": [1.13, 5.32, 5.85], "O51": [6.74, 0.55, 0.4], "O52": [1.52, 7.13, 11.54], "O53": [3.27, 7.59, 7.9], "O54": [6.34, 2.27, 9.22], "O55": [9.95, 3.09, 6.26], "O56": [3.63, 10.8, 2.71], "O57": [1.0, 1.26, 1.15], "O58": [6.95, 3.03, 6.16], "O59": [10.87, 8.21, 9.51], "O60": [6.32, 7.32, 1.77], "O61": [8.41, 9.29, 7.59], "O62": [3.35, 11.77, 6.21], "O63": [6.39, 3.79, 12.41], "O64": [1.88, 2.19, 4.53], "O65": [10.26, 6.97, 1.42], "O66": [4.06, 2.02, 6.38], "O67": [8.45, 3.25, 0.47], "O68": [9.8, 4.25, 3.17], "O70": [13.04, 11.33, 9.44], "O71": [6.91, 9.72, 4.44], "O72": [3.91, 2.02, 0.37], "O73": [3.92, 10.77, 11.88], "O74": [0.96, 9.28, 6.33], "O75": [3.16, 4.58, 11.83], "O76": [0.65, 9.66, 1.96], "O77": [10.26, 12.57, 6.51], "O78": [3.93, 8.08, 5.05], "O79": [6.93, 3.87, 3.19], "O80": [4.82, 11.12, 8.62], "O81": [4.0, 4.59, 2.8], "O82": [8.98, 6.86, 4.04], "O83": [7.17, 8.79, 9.98], "O85": [10.28, 6.46, 7.16], "O86": [9.78, 0.18, 0.74], "O87": [6.18, 10.42, 1.25], "O88": [8.51, 6.4, 11.23], "O89": [9.91, 11.57, 9.42], "O90": [4.15, 8.04, -0.54], "O91": [0.07, 4.31, 0.12], "O92": [3.96, 4.24, 8.87], "O93": [6.24, 6.91, 7.02], "O95": [9.72, 11.03, 2.85], "O96": [9.49, 2.14, 9.6], "O97": [11.76, 1.41, 11.39], "O98": [3.0, 1.47, 9.9], "O99": [1.3, 5.22, 8.75], "O100": [10.65, 4.69, 10.6], "O102": [5.58, 5.18, 10.08], "O103": [4.18, 5.23, 5.95], "O104": [12.3, 2.52, 8.17], "Ga105": [4.45, 7.07, 6.54]}}, {"charge": "0", "unpaired_electrons": 0, "lowest_of_the_charges_tried_at_fermi_levels": "above 0.96 eV and below 3.55 eV", "formation_energy_in_r2scan_ev": 3.86, "bonds_of_the_added_Ga": "O at 1.84, O at 1.86, O at 1.87, O at 1.95 Å", "unpaired_electrons_tried_in_either_method": [0], "starts": {"HSE06": 1, "r²SCAN": 17}, "largest_force_ev_per_angstrom": 0.023, "relaxed_positions_of_atoms_that_moved_over_0.15_angstrom": {"La1": [4.56, 6.37, 0.77], "La2": [2.73, 6.12, 3.96], "La3": [11.47, 0.55, 9.34], "La4": [10.36, 8.83, 2.98], "La5": [2.35, 3.59, 6.86], "La7": [2.36, -0.24, 11.61], "La8": [8.4, 5.72, 2.09], "La9": [11.57, 1.33, 5.85], "La11": [7.18, 8.9, -0.01], "La12": [10.42, 4.45, 8.08], "La13": [5.77, 4.39, 7.89], "La14": [5.35, 11.64, 13.42], "La16": [6.03, 2.86, 1.34], "La18": [8.39, 11.41, 5.1], "La19": [4.6, 0.58, 8.25], "La20": [3.21, 0.26, 4.91], "La22": [5.19, 3.38, 4.65], "La23": [7.49, 7.11, 9.13], "La26": [1.75, 9.61, 4.02], "La27": [8.29, 11.94, 1.61], "La28": [4.49, 2.94, 10.91], "La29": [0.76, 7.12, 7.28], "La30": [11.06, 6.66, 11.2], "La31": [8.17, 7.86, 5.8], "La33": [7.06, 10.74, 8.99], "La34": [8.6, 2.67, 4.39], "La35": [11.06, 5.61, 4.71], "La36": [3.36, 6.33, 10.04], "La37": [0.84, 6.26, 0.93], "La38": [11.79, 12.16, 2.13], "La40": [2.87, 10.14, 7.75], "La41": [5.33, 9.11, 3.21], "O42": [1.18, 4.74, 2.72], "O43": [10.64, 1.51, 3.79], "O44": [7.65, 0.5, 4.26], "O45": [3.14, 7.67, 2.2], "O46": [4.44, 1.56, 3.21], "O47": [0.44, 7.38, 3.53], "O49": [9.19, 9.97, 0.27], "O50": [1.15, 5.32, 5.78], "O52": [1.51, 7.23, 11.54], "O53": [3.25, 7.61, 7.85], "O54": [6.13, 2.37, 9.2], "O55": [9.89, 2.95, 6.36], "O56": [3.75, 10.84, 2.89], "O57": [1.02, 1.35, 1.19], "O58": [6.95, 3.14, 6.15], "O60": [6.47, 7.42, 1.78], "O61": [8.25, 9.23, 7.78], "O62": [3.32, 11.79, 6.28], "O63": [6.3, 3.87, 12.27], "O64": [1.86, 2.24, 4.74], "O65": [10.27, 7.06, 1.24], "O66": [4.14, 2.06, 6.43], "O68": [9.88, 4.28, 3.1], "O69": [8.17, 4.63, 8.58], "O70": [12.95, 11.36, 9.48], "O71": [7.06, 9.56, 4.62], "O72": [3.87, 2.12, 0.4], "O73": [3.95, 10.85, 12.01], "O74": [1.01, 9.34, 6.34], "O75": [3.23, 4.7, 11.87], "O76": [0.68, 9.73, 2.01], "O78": [3.89, 8.08, 5.03], "O79": [6.98, 3.91, 3.19], "O80": [4.79, 11.12, 8.71], "O81": [4.08, 4.6, 2.75], "O82": [9.12, 6.9, 3.92], "O83": [7.06, 8.96, 10.37], "O84": [1.18, 11.96, 3.83], "O87": [6.34, 10.54, 1.5], "O89": [9.83, 11.49, 9.61], "O90": [3.98, 8.09, -0.6], "O91": [0.01, 4.44, -0.11], "O93": [6.2, 6.91, 6.99], "O95": [9.81, 11.09, 3.09], "O98": [3.01, 1.36, 9.97], "O100": [10.57, 4.51, 10.44], "O102": [5.74, 5.74, 9.74], "O103": [4.15, 5.23, 5.93], "O104": [12.23, 2.59, 8.32], "Ga105": [4.43, 7.08, 6.5]}}, {"charge": "−1", "unpaired_electrons": 1, "carriers": "on or beside the defect", "formation_energy_in_r2scan_ev": 7.22, "correction_included_in_hse06_ev": 0.2, "bonds_of_the_added_Ga": "O at 1.86, O at 1.89, O at 1.93 Å", "atoms_with_most_spin": [{"atom": "Ga105", "spin": 0.48}], "other_minima": [{"uncorrected_energy_over_this_in_hse06_ev": 0.14, "unpaired_electrons": 1}], "unpaired_electrons_tried_in_either_method": [1], "starts": {"HSE06": 3, "r²SCAN": 24}, "largest_force_ev_per_angstrom": 0.043, "relaxed_positions_of_atoms_that_moved_over_0.15_angstrom": {"La1": [4.78, 6.41, 0.75], "La2": [3.06, 6.06, 4.04], "La3": [11.41, 0.54, 9.34], "La7": [2.46, -0.25, 11.62], "La10": [11.3, 10.29, 11.19], "La11": [7.2, 8.96, -0.02], "La14": [5.42, 11.59, 13.32], "La18": [8.38, 11.34, 5.16], "La19": [4.53, 0.59, 8.2], "La20": [3.13, 0.1, 4.8], "La22": [5.27, 3.08, 4.6], "La23": [7.61, 7.14, 9.06], "La25": [2.52, 9.5, 0.43], "La27": [8.3, 12.32, 1.82], "La28": [4.48, 2.99, 10.82], "La31": [8.32, 7.82, 5.68], "La33": [6.82, 10.65, 8.86], "La34": [8.67, 2.8, 4.46], "La38": [11.84, 12.04, 2.17], "La40": [2.76, 10.2, 7.85], "La41": [5.44, 9.14, 3.02], "O43": [10.49, 1.36, 3.72], "O44": [7.62, 0.66, 4.5], "O45": [3.0, 7.29, 2.02], "O46": [4.36, 1.4, 3.08], "O49": [9.57, 9.5, 0.25], "O53": [3.22, 7.71, 7.7], "O56": [3.72, 10.75, 2.64], "O57": [1.06, 1.17, 1.29], "O58": [6.94, 3.23, 6.18], "O61": [8.18, 9.2, 7.7], "O62": [3.24, 11.72, 6.25], "O66": [4.13, 1.77, 6.24], "O70": [12.94, 11.45, 9.65], "O71": [7.11, 9.53, 4.53], "O73": [4.02, 10.8, 11.9], "O75": [3.52, 4.94, 11.77], "O78": [4.07, 8.18, 4.86], "O80": [4.6, 11.28, 8.87], "O81": [4.28, 4.43, 2.55], "O83": [7.16, 9.01, 10.35], "O87": [6.63, 10.72, 1.58], "O88": [8.65, 6.47, 11.14], "O89": [9.88, 11.52, 9.65], "O90": [4.78, 8.66, 0.34], "O91": [0.77, 3.92, 0.11], "O93": [6.25, 6.88, 6.79], "O95": [9.74, 11.07, 3.01], "O98": [2.93, 1.44, 9.92], "O102": [5.64, 6.07, 9.58], "Ga105": [4.77, 8.0, 6.6]}}, {"charge": "−2", "unpaired_electrons": 0, "carriers": "on or beside the defect", "lowest_of_the_charges_tried_at_fermi_levels": "above 3.55 eV", "formation_energy_in_r2scan_ev": 9.31, "correction_included_in_hse06_ev": 0.53, "bonds_of_the_added_Ga": "O at 1.99, O at 2.03, O at 2.17, La at 3.35, La at 3.35 Å", "other_minima": [{"uncorrected_energy_over_this_in_hse06_ev": 0.06, "unpaired_electrons": 0}], "unpaired_electrons_tried_in_either_method": [0, 2], "starts": {"HSE06": 2, "r²SCAN": 34}, "largest_force_ev_per_angstrom": 0.009, "relaxed_positions_of_atoms_that_moved_over_0.15_angstrom": {"La1": [4.85, 6.42, 0.75], "La2": [3.15, 6.16, 4.09], "La3": [11.49, 0.53, 9.36], "La7": [2.6, -0.29, 11.54], "La10": [11.39, 10.28, 11.18], "La11": [7.28, 9.02, 0.02], "La14": [5.5, 11.57, 13.38], "La16": [6.04, 2.97, 1.27], "La19": [4.47, 0.63, 8.18], "La20": [3.09, 0.16, 4.77], "La22": [5.28, 3.11, 4.57], "La24": [2.51, 2.89, 2.06], "La25": [2.58, 9.52, 0.44], "La27": [8.39, 12.42, 1.93], "La28": [4.51, 3.06, 10.76], "La33": [6.6, 10.55, 8.79], "La38": [11.88, 12.03, 2.12], "La40": [2.78, 10.14, 7.79], "La41": [5.39, 9.13, 2.98], "O44": [7.67, 0.65, 4.68], "O45": [3.1, 7.34, 2.03], "O46": [4.37, 1.44, 3.05], "O51": [6.81, 0.77, 0.77], "O53": [2.74, 7.86, 8.1], "O54": [6.01, 2.47, 9.01], "O56": [3.73, 10.78, 2.59], "O57": [1.12, 1.18, 1.3], "O60": [6.9, 7.3, 1.84], "O61": [8.21, 9.21, 7.71], "O62": [3.23, 11.77, 6.19], "O64": [1.66, 2.04, 4.81], "O66": [4.14, 1.79, 6.19], "O70": [13.02, 11.47, 9.67], "O72": [3.89, 2.18, 0.23], "O73": [4.14, 10.79, 11.91], "O75": [3.56, 4.96, 11.81], "O78": [4.06, 8.33, 4.82], "O80": [4.45, 11.41, 8.98], "O81": [4.35, 4.48, 2.52], "O83": [7.21, 9.07, 10.4], "O86": [9.89, 0.22, 0.92], "O89": [10.04, 11.54, 9.67], "O90": [4.88, 8.71, 0.41], "O93": [6.39, 6.94, 6.69], "O94": [0.93, 11.1, -0.42], "O95": [9.75, 11.03, 2.99], "O98": [2.92, 1.51, 9.89], "O101": [6.8, -0.32, 7.84], "O102": [5.65, 6.15, 9.55], "Ga105": [5.38, 8.62, 6.33]}}]}